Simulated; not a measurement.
{"formula": "La4CoC", "space_group": "P2/m", "property": "a calculation that gave no result", "of": {"calculation": "magnetocrystalline anisotropy", "settings": {"functional": "r2SCAN", "self-consistent": false}}, "method": {"name": "magnetocrystalline anisotropy, for the crystal as relaxed in r²SCAN+rVV10", "program": "dft"}, "notes": ["The remaining notes are on the crystal's structure and ground state.", "r²SCAN puts the magnetic metals Cr, Fe and Co too low in energy beside many of their compounds, so one that has been made can seem unstable, most of all where that element is among its competing phases."], "caution": "The crystal's structure or ground state is in some doubt; see the notes after the results.", "structure": {"cell": {"a": 6.809, "b": 3.87, "c": 6.692, "beta": 99.95}, "sites": [["La", "2m", 0.2103, 0, 0.352], ["La", "2n", 0.2318, 0.5, 0.8294], ["Co", "1a", 0, 0, 0], ["C", "1f", 0, 0.5, 0.5]], "relaxed_in": "r²SCAN+rVV10", "starting_structure": "a calculated one from the Alexandria database"}, "ground_state": {"method": "r²SCAN+rVV10", "program": "dft", "energy_above_hull_meV_per_atom": 89, "magnetic_order": "ferromagnetic", "kind_of_order_is_decided_in_this_method": false}, "notes_on_the_results": {"notes": ["The anisotropy is not settled, since the spins' response to spin–orbit coupling could not be solved.", "The remaining notes are on the crystal's structure and ground state.", "The crystal's strongest bonds, judged by their lengths, formed layers before its relaxation, and now form a three-dimensional network.", "The magnetic order is undecided, since a rougher run with opposed spins, which are slight within the atomic spheres, ended near or below parallel spins and wasn't followed up. DFT often gives a metal weak moments that the real one lacks, so this one's may not be real."]}, "run_times": {"this_calculation": ["r²SCAN single point with force-theorem magnetic anisotropy, stopped by an error, 2 runs (6 atoms, 252 k-points, spin-polarised): 88 s to 5.0 min each on 16 vCPUs (AMD EPYC)."]}}